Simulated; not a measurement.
{"formula": "Mg4NiCu", "space_group": "P4/mcc", "property": "optical response and colour of a metal", "method": {"name": "r²SCAN", "program": "dft", "known_error": "In our tests on 21 metals, its reflectance near 633 nm missed the measured one by 4 percentage points in the median, but by 19 to 28 in copper, TiN and AuAl₂, and in an earlier test by 38 in VN."}, "notes": ["The spectrum is that of independent particles, without local fields or spin–orbit coupling. The free electrons' damping isn't calculated, but taken as 0.1 eV. The transitions between bands are smeared by 0.1 eV, and their lifetimes, which would smooth peaks and dips, are left out.", "A reflectance is a flat surface's at normal incidence, and the colour is that of its mirror reflection in daylight. They and ε are means over polarisations. The film is free-standing and has that mean ε, and the sunlight is AM1.5G. The sphere is far smaller than the wavelength, and a value for a range is a mean over photon energy.", "The lowest plasmon is taken as the first energy at which ε₁ rises through zero with an ε₂ under 2, or under 5 if that zero is sharp. The strongest peak of energy loss can lie far higher. Over 8 eV ε₁ often grazes zero, so the plasmon can be many eV wide, and another zero could have counted. Its energy hasn't been tested against measurement."], "structure": {"cell": {"a": 6.299, "c": 5.241}, "sites": [["Mg", "8m", 0.1648, 0.321, 0], ["Ni", "2a", 0, 0, 0.25], ["Cu", "2c", 0.5, 0.5, 0.25]], "relaxed_in": "r²SCAN", "starting_structure": "a calculated one from the Alexandria database"}, "values": {"unscreened_plasma_energy_of_free_electrons_eV": 5.84, "least_unscreened_plasma_energy_over_polarisations_eV": 5.2, "polarisation_of_plasmon_and_onset": "across c", "lowest_plasmon_eV": 11.0, "interband_onset_eV": null, "reflectance_percent": {"450 nm": 71, "550 nm": 70, "633 nm": 72, "650 nm": 72}, "permittivity_at_633_nm": {"ε1": -14, "ε2": 16}, "interband_ε2": {"0.5 eV": 105, "0.75 eV": 49, "1 eV": 30, "1.25 eV": 30, "1.5 eV": 20, "2 eV": 15, "3 eV": 8.3, "5 eV": 2.6}, "plasmonic_quality_−ε1/ε2_at_633_nm": 0.92, "colour_CIELAB": {"L*": 87, "a*": 1, "b*": 0, "C*": 1}, "sunlight_absorbed_by_an_opaque_piece_percent": 23, "daylight_through_a_10_nm_film_percent": 25, "width_of_hyperbolic_range_eV": 0.0, "absorption_of_a_small_sphere_in_water_um2_per_um3": {"400 to 700 nm": 15, "700 to 1350 nm": 2.9}, "mean_interband_ε2_from_800_to_2500_nm": 40}, "ground_state": {"method": "r²SCAN", "program": "dft", "energy_above_hull_meV_per_atom": 11, "magnetic_order": "none"}, "notes_on_the_results": {"notes": ["The free electrons' plasma energy is 5.84 eV (6.1 across c and 5.2 along c). The plasmon is given for light polarised across c, where the crystal conducts best. With the transitions between bands, the lowest plasmon lies at 11.00 eV, where that polarisation's ε₁ rises through zero and ε₂, with the free electrons' part, is 0.67.", "For light polarised across c, the ε₂ of the transitions between bands is already over 1 at 0.3 eV, the lowest energy that is looked at, so no onset is given. A clear window, in which it stays under 1 just above the plasmon, is looked for only where the plasmon lies under 5 eV.", "At 633 nm, depending on the polarisation, it reflects 73% across c and 69% along c, a contrast of 4 points.", "The absorption of a small sphere of it in water has no strong, clear peak between 0.5 and 5 eV, but rises to 194 μm² per μm³ by 5 eV. The sphere's plasmon needs ε₁ near −3.5 and a small ε₂.", "The remaining notes are on the crystal's structure and ground state.", "The crystal lies 11 meV per atom above another structure of this formula, one from the Materials Project in space group P6_222."]}, "run_times": {"this_property": ["r²SCAN single point with independent-particle optics (12 atoms, 300 k-points, 150-point k-mesh for the optics, 150 bands, k·p interpolation between the k-points): 92 s on 4 vCPUs (AMD EPYC)."]}}